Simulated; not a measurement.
{"formula": "Li3Sb", "space_group": "P6_3/mmc", "property": "large polarons", "method": {"name": "r²SCAN, by Fröhlich's model and Feynman's solution of it, from the band masses, the Born charges and the vibrations at Γ", "program": "dft", "known_error": "In our tests on six simple semiconductors and halides, the electrons' coupling lay within 20% of the value that follows from measurements in five (listed by Devreese, arXiv:cond-mat/0004497) and was half of it in CuCl (whose measured phonon we took from memory), and holes, edges of d or f bands and compounds of Pb, Bi or Po weren't tested."}, "notes": ["Spin–orbit coupling is left out. Where an edge is made of the levels of Sb, other than s levels, it can change that carrier's mass severalfold, and the other values change with the mass.", "Masses are in electron masses, at the polar phonons' energy from each band edge, and α is the Fröhlich coupling. The model leaves out short-range forces, which can trap a carrier whatever its α.", "The remaining notes are on the crystal's structure and ground state.", "With spin–orbit coupling a gap in r²SCAN is usually too narrow, so it needn't be nearer the real one than the gap without."], "caution": "Some of these results are doubtful; see the notes after them.", "values": {"electron_frohlich_coupling": 0.559, "electron_polaron_binding_meV": 20, "electron_polaron_mass_m_e": 0.33, "hole_frohlich_coupling": 0.892, "hole_polaron_binding_meV": 32, "hole_polaron_mass_m_e": 1.0, "mean_longitudinal_polar_phonon_meV": 36}, "structure": {"cell": {"a": 4.679, "c": 8.329}, "sites": [["Li", "2b", 0, 0, 0.25], ["Li", "4f", "1/3", "2/3", 0.5877], ["Sb", "2c", "1/3", "2/3", 0.25]], "relaxed_in": "r²SCAN", "starting_structure": "a measured one from the Crystallography Open Database"}, "ground_state": {"method": "r²SCAN", "program": "dft", "energy_above_hull_meV_per_atom": 0, "magnetic_order": "none"}, "notes_on_the_results": {"notes": ["ε∞ is 7.17 and ε₀ is 11.5, and 1/ε∞ − 1/ε₀, as a mean over directions, is 0.0524. The longitudinal polar modes that screen most lie between 30 and 50 meV.", "Electrons, at K: the conductivity mass is 0.29, and α uses ⟨√m⟩² = 0.30. Summed over the polar modes, α is 0.56, and with a mean phonon of 36 meV the length √(ħ/2mω) is 18.9 Å. The polaron is bound by 20.2 meV, and its mass is 0.33.", "Holes, at Γ: the conductivity mass is 0.85, and α uses ⟨√m⟩² = 0.75, over 2 bands. Summed over the polar modes, α is 0.89, and with a mean phonon of 36 meV the length √(ħ/2mω) is 11.9 Å. The polaron is bound by 32.3 meV, and its mass is 1.0. With the band's anisotropy, the coupling is taken to add to the polaron's mass as α = 1.00 would in a round band. By direction and band, the masses run from about 0.19 to 2.0 or more, so one mass stands for them only roughly.", "With so narrow a calculated gap, ε∞ and a light band's mass can be far off, and the polarons' values with them.", "The remaining notes are on the crystal's structure and ground state.", "Without spin–orbit coupling, a narrow gap in r²SCAN of a compound of Sb, Te, Hg or Tl can be too wide as well as too narrow."]}, "run_times": {"this_property": ["r²SCAN DFPT Γ-point phonons, permittivity and Born charges with their ground state (8 atoms, 144 k-points, 320-point k-mesh for the density and further k-points of its own for the field's response): 17 s on 16 vCPUs (AMD EPYC).", "r²SCAN single point with band energies, 3 runs (8 atoms, 196 k-points): from 5 s (bands at 1 k-point) to 8 s (bands at 57 k-points) on 4 vCPUs (Intel Xeon), summing to 20 s.", "Together these used 5.9 vCPU-minutes."]}}